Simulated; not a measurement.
{"what": "Decomposition of Al(N(CH3)2)2Cl in the gas", "formula": "AlC4H12N2Cl", "about": "The first step by which one uncharged molecule falls into two, in the gas, which competes with atomic layer deposition. Routes of several steps, chains of radicals, reactions between molecules and those on surfaces weren't searched, and any of them can be far faster. The molecule is a precursor, a co-reactant or a possible by-product of a cycle that deposits a conductor, and may never have been made. Formulas show which atoms are joined, and no multiple bonds.", "method": {"program": "The DFT code, in Gaussian basis sets, with all electrons and scalar relativity (X2C), but for the values that are marked as in plane waves.", "search": "The learned potential OrbMol-v2 searched each species' shapes, conformers and spins. It also ranked the breaking of every bond outside a ring, and the usual eliminations, in which an atom or group moves through a ring of up to six to another that then leaves. It sought the saddles of up to six with low products. DFT followed the loss of each ligand from a metal, and what the potential found likeliest of the rest. Retro-ene steps, those that break two bonds of a ring, and most within one alkyl group weren't searched.", "structures": "The lowest few forms of each low spin, and the saddles, were relaxed in PBE0-D3(BJ), which also gave the harmonic vibrations. That used x2c-TZVPPall on C and H, and the energies' basis on other atoms.", "energies": "Single points on those structures, each with a search for lower electronic states, in x2c-TZVPPall (quadruple zeta from K on) with added diffuse functions, and with no counterpoise correction. Open shells are unrestricted, and so is a singlet where that lowers it. Each species has the spin that is lowest in ωB97M-V, which is the main method, and a saddle has the molecule's. ωB97M(2) is a double hybrid, which can fail badly for a partly filled d shell.", "CCSD(T)": "On restricted Hartree–Fock orbitals, in x2c-TZVPPall, plus MP2's change on going to x2c-QZVPPall with added diffuse functions. Hf to Hg instead have cc-pwCVTZ-PP and cc-pwCVQZ-PP, with core potentials. The valence is correlated, with any shells just under it. It isn't extrapolated to a complete basis.", "plane_waves": "Four functionals that are used on metals' surfaces are shown for comparison, and enter no rate. They are PAW single points on the same structures and spins, with 10 Å or more between periodic images, and cutoffs centred on 510 or 570 eV. RPBE has no dispersion, and optB88-vdW is close kin to rev-vdW-DF2, so their agreement shows little.", "thermal_terms": "An ideal gas of rigid rotors with unscaled harmonic vibrations, in one conformer. The entropy of modes under about 100 cm⁻¹ is damped by Grimme's formula. All the methods share these terms, and the spin–orbit shift.", "charges_and_bond_orders": "Intrinsic charges come from the DFT code's own form of intrinsic atomic orbitals, and bond orders are Wiberg–Mayer indices in similar orbitals.", "rates": "A channel with a saddle has transition-state theory's rate, with no tunnelling. One without is a rough ceiling, as no path was calculated: the equilibrium constant, times the rate at which its products would rejoin at every collision of hard spheres 5 Å across. That ceiling and kT/h cap every channel. A barrier to rejoining, a change of spin or the need to line up can make the real rate lower by powers of ten. Each is then slowed to 100 Pa of N2 by Lindemann and Hinshelwood's formula, with strong collisions and harmonic states. They're forward rates alone, and an error of 10 kJ/mol changes one 8-fold at 300 °C. The shared entropies' error can be tenfold too, and isn't in the spread."}, "check_against_measurements": "A check on 9 measured activation energies (of β-hydride elimination from alkyls of B, Al and Ga, and of the decay of SiH4, Si2H6 and GeH4) missed its marks, as only 5 gave a saddle in PBE0. With ωB97M-V added for such saddles, 9 of the same cases give one, and ωB97M-V is off by a mean of 10 kJ/mol (6.3%), and most on Si2H6, whose saddle lies under its products. Its changes between like molecules are 83% off, and too few are clear for a verdict. On 36 measured main-group bond enthalpies (nearly all to H, halogens or alkyls, and none of them to Ga or In), ωB97M-V is off by a mean of 10 kJ/mol (3.1%), and passes the marks that were set beforehand. Those had too few cases like this molecule's fastest channel to check it. Against 5 measured rates of silanes' and aluminium alkyls' eliminations at high pressure, the rates were off by a mean factor of 18.1 in ωB97M-V, 19.8 in PBE0-D3(BJ) and 86.0 in r²SCAN-D4. As free-energy barriers, in ωB97M-V, 8 differences between them of over 0.2 eV (0.68 on average) were 29% off, and 100% had the right sign. So ωB97M-V missed our pass mark (tenfold, with differences under 50% off and 85% right in sign). No transition metal's rate was checked, nor the slowing at low pressure.", "searched": {"starts_of_the_molecule": 36, "channels_ranked_by_the_learned_potential": 9, "saddles_sought": 4, "saddles_that_it_found": 4}, "channels": [{"reaction": "Al(N(CH3)2)2Cl → AlH(N(CH3)2)Cl + CH3NCH2", "how": "H moves from C to Al through a ring of 4 atoms, and the bond between that Al and N breaks", "products_less_the_molecule": {"enthalpy_at_298_K_kJ_per_mol": {"ωB97M-V": 166.1, "PBE0-D3(BJ)": 174.7, "r²SCAN-D4": 169.9, "ωB97M(2)": 165.1, "CCSD(T)": 163.9}, "agreement": "They agree on its sign, and span 11 kJ/mol, or 7% of ωB97M-V's.", "the_same_in_plane_waves": {"rev-vdW-DF2": 152.2, "r²SCAN+rVV10": 172.1, "optB88-vdW": 152.6, "RPBE": 120.4}, "PBE0-D3(BJ)_entropy_at_298_K_and_1_bar_J_per_mol_K": 171}, "saddle": {"notes": "It's the lowest of 24 tries with the learned potential, refined in PBE0-D3(BJ). Only the potential's own saddle, which lies close by, was followed downhill to both sides.", "over_the_molecule": {"enthalpy_at_298_K_kJ_per_mol": {"ωB97M-V": 176.0, "PBE0-D3(BJ)": 168.8, "r²SCAN-D4": 159.5, "ωB97M(2)": 180.2, "CCSD(T)": 179.4}, "agreement": "They agree on its sign, and span 21 kJ/mol, or 12% of ωB97M-V's.", "the_same_in_plane_waves": {"rev-vdW-DF2": 154.2, "r²SCAN+rVV10": 158.7, "optB88-vdW": 154.6, "RPBE": 154.8}, "PBE0-D3(BJ)_entropy_at_298_K_and_1_bar_J_per_mol_K": 7}, "in_PBE0-D3(BJ)": {"imaginary_wavenumber_cm⁻¹": 557, "breaking": [{"bond": "C–H", "length_Å": 1.736, "PBE0_order": 0.28}, {"bond": "Al–N", "length_Å": 1.96, "PBE0_order": 0.42}], "forming": [{"bond": "Al–H", "length_Å": 1.707, "PBE0_order": 0.47}], "atoms_Å": "Al 0.000 0.000 0.000; C 1.103 -1.749 0.837; H 0.055 -1.617 -0.542; H 1.938 -1.631 0.152; H 0.830 -2.778 1.079; N 0.801 -0.738 1.630; C -0.104 -1.011 2.732; H -0.062 -2.062 3.034; H -1.138 -0.757 2.477; H 0.184 -0.396 3.585; C -2.047 1.897 0.411; H -1.168 2.544 0.363; H -2.752 2.249 -0.355; H -2.525 2.055 1.389; N -1.685 0.518 0.200; C -2.821 -0.364 0.189; H -3.354 -0.373 1.153; H -3.553 -0.070 -0.577; H -2.516 -1.391 -0.028; Cl 1.399 1.215 -1.011"}}, "forward_rate_at_300_°C": {"log10_per_s_in_100_Pa_of_N2": {"ωB97M-V": -2.7, "PBE0-D3(BJ)": -2.1, "r²SCAN-D4": -1.2, "ωB97M(2)": -3.1, "CCSD(T)": -3.0}, "in_ωB97M-V": {"at_high_pressure": {"log10_per_s": -2.7, "Arrhenius_energy_kJ_per_mol": 179, "log10_of_the_prefactor_per_s": 13.6}, "log10_of_the_share_of_10_Pa_of_this_reactant_that_this_step_alone_would_split_at_equilibrium": -1.0}}}, {"reaction": "Al(N(CH3)2)2Cl → Al(N(CH3)2)(CH3N)Cl + CH3", "how": "a covalent bond breaks", "products_less_the_molecule": {"enthalpy_at_298_K_kJ_per_mol": {"ωB97M-V": 364.1, "PBE0-D3(BJ)": 354.4, "r²SCAN-D4": 326.7, "ωB97M(2)": 372.0, "CCSD(T)": 364.8}, "agreement": "They agree on its sign, and span 45 kJ/mol, or 12% of ωB97M-V's.", "the_same_in_plane_waves": {"rev-vdW-DF2": 357.2, "r²SCAN+rVV10": 329.1, "optB88-vdW": 348.3, "RPBE": 311.8}, "PBE0-D3(BJ)_entropy_at_298_K_and_1_bar_J_per_mol_K": 191}, "ceiling_on_the_forward_rate_at_300_°C": {"log10_per_s_in_100_Pa_of_N2": {"ωB97M-V": -13.2, "PBE0-D3(BJ)": -12.4, "r²SCAN-D4": -9.8, "ωB97M(2)": -14.0, "CCSD(T)": -13.3}, "in_ωB97M-V": {"at_high_pressure": {"log10_per_s": -13.2, "Arrhenius_energy_kJ_per_mol": 362, "log10_of_the_prefactor_per_s": 19.7}, "log10_of_the_share_of_10_Pa_of_this_reactant_that_this_step_alone_would_split_at_equilibrium": -9.6}}}, {"reaction": "Al(N(CH3)2)2Cl → Al(N(CH3)2)Cl + N(CH3)2", "how": "a ligand leaves the metal", "products_less_the_molecule": {"enthalpy_at_298_K_kJ_per_mol": {"ωB97M-V": 388.4, "PBE0-D3(BJ)": 357.7, "r²SCAN-D4": 347.3, "ωB97M(2)": 383.9, "CCSD(T)": 384.5}, "agreement": "They agree on its sign, and span 41 kJ/mol, or 11% of ωB97M-V's.", "the_same_in_plane_waves": {"rev-vdW-DF2": 351.9, "r²SCAN+rVV10": 348.9, "optB88-vdW": 353.4, "RPBE": 309.3}, "PBE0-D3(BJ)_entropy_at_298_K_and_1_bar_J_per_mol_K": 193}, "ceiling_on_the_forward_rate_at_300_°C": {"log10_per_s_in_100_Pa_of_N2": {"ωB97M-V": -15.5, "PBE0-D3(BJ)": -12.7, "r²SCAN-D4": -11.7, "ωB97M(2)": -15.0, "CCSD(T)": -15.1}, "in_ωB97M-V": {"at_high_pressure": {"log10_per_s": -15.5, "Arrhenius_energy_kJ_per_mol": 386, "log10_of_the_prefactor_per_s": 19.7}, "log10_of_the_share_of_10_Pa_of_this_reactant_that_this_step_alone_would_split_at_equilibrium": -10.6}}}, {"reaction": "Al(N(CH3)2)2Cl → Al(N(CH3)2)2 + Cl", "how": "a ligand leaves the metal", "products_less_the_molecule": {"enthalpy_at_298_K_kJ_per_mol": {"ωB97M-V": 521.7, "PBE0-D3(BJ)": 496.8, "r²SCAN-D4": 498.0, "ωB97M(2)": 508.3, "CCSD(T)": 504.8}, "agreement": "They agree on its sign, and span 25 kJ/mol, or 5% of ωB97M-V's.", "the_same_in_plane_waves": {"rev-vdW-DF2": 486.9, "r²SCAN+rVV10": 498.9, "optB88-vdW": 485.8, "RPBE": 461.5}, "spin–orbit_shift_within_those_kJ_per_mol (only degenerate radicals' and atoms' first-order lowering)": -3.7, "PBE0-D3(BJ)_entropy_at_298_K_and_1_bar_J_per_mol_K": 137}, "ceiling_on_the_forward_rate_at_300_°C": {"log10_per_s_in_100_Pa_of_N2": {"ωB97M-V": -30.5, "PBE0-D3(BJ)": -28.2, "r²SCAN-D4": -28.3, "ωB97M(2)": -29.3, "CCSD(T)": -28.9}, "in_ωB97M-V": {"at_high_pressure": {"log10_per_s": -30.5, "Arrhenius_energy_kJ_per_mol": 521, "log10_of_the_prefactor_per_s": 17.0}, "log10_of_the_share_of_10_Pa_of_this_reactant_that_this_step_alone_would_split_at_equilibrium": -18.2}}}], "these_channels_together": {"conditions": "10 Pa of the vapour in 100 Pa of N2. In ωB97M-V at 300 °C the fastest is Al(N(CH3)2)2Cl → AlH(N(CH3)2)Cl + CH3NCH2, which has the rate of its saddle. It's for single molecules, with no oligomer counted.", "fastest_of_them_at_300_°C": "the same in every method", "log10_of_the_forward_rate_per_s": {"100 °C": {"ωB97M-V": -11.4, "PBE0-D3(BJ)": -10.4, "r²SCAN-D4": -9.1, "ωB97M(2)": -12.0, "CCSD(T)": -11.9}, "200 °C": {"ωB97M-V": -6.2, "PBE0-D3(BJ)": -5.4, "r²SCAN-D4": -4.3, "ωB97M(2)": -6.6, "CCSD(T)": -6.5}, "300 °C": {"ωB97M-V": -2.7, "PBE0-D3(BJ)": -2.1, "r²SCAN-D4": -1.2, "ωB97M(2)": -3.1, "CCSD(T)": -3.0}, "400 °C": {"ωB97M-V": -0.3, "PBE0-D3(BJ)": 0.3, "r²SCAN-D4": 1.0, "ωB97M(2)": -0.6, "CCSD(T)": -0.6}}, "spread_across_methods_in_powers_of_ten": {"100 °C": 2.9, "200 °C": 2.3, "300 °C": 1.9, "400 °C": 1.6}, "°C_at_which_the_forward_rate_reaches_0.01_per_s": {"ωB97M-V": 325, "PBE0-D3(BJ)": 305, "r²SCAN-D4": 270, "ωB97M(2)": 340, "CCSD(T)": 340}, "°C_at_which_Al(N(CH3)2)2Cl → AlH(N(CH3)2)Cl + CH3NCH2_alone_would_split_1%_of_10_Pa_of_its_reactant_at_equilibrium": {"ωB97M-V": 235, "PBE0-D3(BJ)": 260, "r²SCAN-D4": 245, "ωB97M(2)": 230, "CCSD(T)": 225}}, "species": [{"species": "Al(N(CH3)2)2Cl", "spin_in_ωB97M-V": "singlet", "in_PBE0-D3(BJ)": {"ligands": [{"ligand": "N(CH3)2", "count": 2, "distances_Å": {"Al–N": [1.766]}, "summed_bond_order": 0.88, "intrinsic_charge_e": -0.38}, {"ligand": "Cl", "count": 1, "distances_Å": {"Al–Cl": [2.104]}, "summed_bond_order": 0.92, "intrinsic_charge_e": -0.39}], "centre's_charge_e": {"intrinsic": 1.14, "Bader": 2.42}, "dipole_moment_D": 2.15, "highest_filled_level_eV": -6.22, "orbital_gap_eV": 5.77, "zero_point_energy_kJ_per_mol": 437.9, "entropy_at_298_K_J_per_mol_K": 441, "atoms_Å": "Al 0.000 0.000 0.000; C 1.890 -2.015 0.592; H 2.320 -1.599 -0.320; H 2.646 -1.931 1.385; H 1.711 -3.086 0.423; N 0.674 -1.325 0.952; C 0.113 -1.826 2.183; H -0.200 -2.876 2.095; H -0.756 -1.243 2.491; H 0.846 -1.775 2.999; C -2.074 1.879 -0.388; H -1.244 2.393 -0.875; H -2.875 1.761 -1.130; H -2.457 2.534 0.406; N -1.655 0.600 0.137; C -2.747 -0.120 0.744; H -3.147 0.404 1.623; H -3.578 -0.243 0.036; H -2.440 -1.118 1.060; Cl 1.263 0.933 -1.400"}}, {"species": "Al(N(CH3)2)Cl", "spin_in_ωB97M-V": "doublet", "in_PBE0-D3(BJ)": {"ligands": [{"ligand": "N(CH3)2", "count": 1, "distances_Å": {"Al–N": [1.773]}, "summed_bond_order": 0.96, "intrinsic_charge_e": -0.35}, {"ligand": "Cl", "count": 1, "distances_Å": {"Al–Cl": [2.119]}, "summed_bond_order": 0.96, "intrinsic_charge_e": -0.38}], "centre's_charge_e": {"intrinsic": 0.73, "Bader": 1.61}, "atoms_Å": "Al 0.000 0.000 0.000; C 2.743 -0.128 0.775; H 3.404 0.749 0.786; H 2.268 -0.204 1.754; H 3.375 -1.015 0.635; N 1.752 -0.021 -0.271; C 2.340 0.081 -1.585; H 1.568 0.159 -2.354; H 2.956 -0.798 -1.819; H 2.986 0.965 -1.668; Cl -0.679 -0.164 2.001"}}, {"species": "N(CH3)2", "spin_in_ωB97M-V": "doublet", "in_PBE0-D3(BJ)": {"bond_lengths_Å": {"C–H": [1.09, 1.1], "C–N": [1.43]}, "atoms_Å": "C 0.000 0.000 0.000; H 0.303 0.885 -0.580; H 0.842 -0.690 0.051; H -0.813 -0.475 -0.570; N -0.434 0.366 1.310; C -1.540 1.269 1.267; H -2.394 0.826 0.733; H -1.858 1.538 2.274; H -1.280 2.189 0.720"}}, {"species": "Al(N(CH3)2)2", "spin_in_ωB97M-V": "doublet", "in_PBE0-D3(BJ)": {"ligands": [{"ligand": "N(CH3)2", "count": 2, "distances_Å": {"Al–N": [1.789]}, "summed_bond_order": 0.92, "intrinsic_charge_e": -0.38}], "centre's_charge_e": {"intrinsic": 0.76, "Bader": 1.62}, "atoms_Å": "Al 0.000 0.000 0.000; C -2.225 0.839 1.603; H -3.264 0.517 1.436; H -2.061 1.750 1.024; H -2.136 1.103 2.666; N -1.280 -0.186 1.235; C -1.411 -1.365 2.055; H -0.659 -2.112 1.786; H -1.284 -1.135 3.123; H -2.399 -1.833 1.939; C 0.889 1.719 -2.081; H 1.839 1.313 -1.725; H 0.797 1.467 -3.147; H 0.951 2.814 -2.011; N -0.213 1.198 -1.311; C -1.487 1.675 -1.792; H -1.624 1.444 -2.858; H -1.582 2.765 -1.682; H -2.311 1.211 -1.247"}}, {"species": "Cl", "spin_in_ωB97M-V": "doublet"}, {"species": "Al(N(CH3)2)(CH3N)Cl", "spin_in_ωB97M-V": "doublet", "in_PBE0-D3(BJ)": {"ligands": [{"ligand": "CH3N", "count": 1, "distances_Å": {"Al–N": [1.755]}, "summed_bond_order": 0.92, "intrinsic_charge_e": -0.38}, {"ligand": "N(CH3)2", "count": 1, "distances_Å": {"Al–N": [1.759]}, "summed_bond_order": 0.87, "intrinsic_charge_e": -0.38}, {"ligand": "Cl", "count": 1, "distances_Å": {"Al–Cl": [2.098]}, "summed_bond_order": 0.92, "intrinsic_charge_e": -0.38}], "centre's_charge_e": {"intrinsic": 1.14, "Bader": 2.42}, "atoms_Å": "Al 0.000 0.000 0.000; C 2.888 -0.060 1.009; H 2.826 -0.783 1.841; H 3.507 0.772 1.367; H 3.417 -0.589 0.205; N 1.587 0.324 0.676; C -1.840 0.591 -2.085; H -2.335 1.566 -2.196; H -2.474 -0.035 -1.456; H -1.797 0.132 -3.082; N -0.525 0.731 -1.512; C 0.348 1.560 -2.307; H -0.061 2.572 -2.429; H 0.498 1.143 -3.312; H 1.330 1.656 -1.837; Cl -1.355 -1.140 1.124"}}, {"species": "CH3", "spin_in_ωB97M-V": "doublet", "in_PBE0-D3(BJ)": {"bond_lengths_Å": {"C–H": [1.08]}, "atoms_Å": "C 0.000 0.000 0.000; H 0.208 0.568 0.894; H -0.318 -1.029 0.076; H 0.110 0.460 -0.970"}}, {"species": "AlH(N(CH3)2)Cl", "spin_in_ωB97M-V": "singlet", "in_PBE0-D3(BJ)": {"ligands": [{"ligand": "N(CH3)2", "count": 1, "distances_Å": {"Al–N": [1.76]}, "summed_bond_order": 0.94, "intrinsic_charge_e": -0.36}, {"ligand": "Cl", "count": 1, "distances_Å": {"Al–Cl": [2.101]}, "summed_bond_order": 0.94, "intrinsic_charge_e": -0.38}, {"ligand": "H", "count": 1, "distances_Å": {"Al–H": [1.569]}, "summed_bond_order": 0.9, "intrinsic_charge_e": -0.23}], "centre's_charge_e": {"intrinsic": 0.97, "Bader": 2.33}, "atoms_Å": "Al 0.000 0.000 0.000; C -1.607 1.347 1.862; H -2.361 0.908 1.205; H -1.797 0.983 2.880; H -1.759 2.434 1.868; N -0.275 1.003 1.420; C 0.753 1.561 2.265; H 0.654 1.206 3.299; H 0.699 2.657 2.288; H 1.744 1.280 1.905; Cl 1.984 -0.434 -0.535; H -1.205 -0.555 -0.837"}}, {"species": "CH3NCH2", "spin_in_ωB97M-V": "singlet", "in_PBE0-D3(BJ)": {"bond_lengths_Å": {"C–H": [1.09, 1.1], "C–N": [1.26, 1.44]}, "atoms_Å": "C 0.000 0.000 0.000; H 0.490 0.944 -0.275; H -1.029 0.052 0.350; N 0.572 -1.117 -0.072; C 1.933 -1.149 -0.540; H 2.561 -1.608 0.227; H 1.991 -1.792 -1.421; H 2.336 -0.158 -0.790"}}], "relaxed_again_in_plane_waves": {"method": "From the same search, relaxed in rev-vdW-DF2 with the spin held, and with vibrations by finite differences. Its entropy is harmonic, at 1 bar, with softer modes raised to 50 cm⁻¹.", "species": [{"species": "Al(N(CH3)2)2Cl", "in_rev-vdW-DF2": {"spin": "singlet", "entropy_at_298_K_J_per_mol_K": 449, "wavenumbers_cm⁻¹_(imaginary_as_negative)": "53 59 116 122 129 179 192 229 237 241 269 278 296 323 380 470 630 698 987 990 1058 1058 1083 1083 1129 1130 1152 1159 1265 1275 1398 1403 1421 1427 1428 1431 1435 1441 1454 1455 1474 1474 2865 2865 2870 2873 2893 2893 2904 2904 3006 3013 3013 3015"}}]}, "run_times": ["search over shapes, conformers and spins, with the learned potential OrbMol-v2, 8 runs (4 to 20 atoms): 14 to 141 s each on 4 vCPUs (AMD EPYC, Intel Xeon).", "rev-vdW-DF2 relaxations and vibrations in plane waves, in the DFT code (20 atoms): 1,711 s on 8 vCPUs (AMD EPYC).", "single points in four functionals in plane waves, in the DFT code, in which at least one calculation stopped for want of memory, 2 runs (20 atoms): 62 to 103 s each on 8 vCPUs (AMD EPYC).", "single points in four functionals in plane waves, in the DFT code, 2 runs (20 atoms): 91 to 131 s each on 16 vCPUs (AMD EPYC).", "PBE0-D3(BJ) relaxations and vibrations, in the DFT code, 3 runs (16 to 20 atoms): 95 to 301 s each on 8 vCPUs (AMD EPYC).", "single points in four functionals, with PBE0's charges and bond orders, in the DFT code, 4 runs (16 to 20 atoms): 64 to 142 s each on 8 vCPUs (AMD EPYC).", "survey of the ways to fall apart, with the learned potential OrbMol-v2 (20 atoms): 72 s on 4 vCPUs (AMD EPYC).", "CCSD(T) in a triple-zeta basis, and MP2 in a quadruple-zeta one, in the DFT code, 6 runs (11 to 20 atoms): 30 to 1,501 s each on 16 vCPUs (AMD EPYC).", "PBE0-D3(BJ) relaxations and vibrations, in the DFT code, 6 runs (1 to 12 atoms): 5 to 137 s each on 4 vCPUs (AMD EPYC).", "single points in four functionals, with PBE0's charges and bond orders, in the DFT code, 6 runs (1 to 12 atoms): 4 to 77 s each on 4 vCPUs (AMD EPYC).", "single points in four functionals in plane waves, in the DFT code, 9 runs (1 to 20 atoms): 67 to 276 s each on 8 vCPUs (AMD EPYC).", "CCSD(T) in a triple-zeta basis, and MP2 in a quadruple-zeta one, in the DFT code, 2 runs (8 to 9 atoms): 12 to 25 s each on 8 vCPUs (AMD EPYC).", "CCSD(T) in a triple-zeta basis, and MP2 in a quadruple-zeta one, in the DFT code, 2 runs (1 to 4 atoms): 3 to 4 s each on 4 vCPUs (AMD EPYC).", "search for a saddle point, with the learned potential OrbMol-v2, 4 runs (20 atoms): 308 to 563 s each on 4 vCPUs (AMD EPYC).", "PBE0-D3(BJ) saddle search and vibrations, in the DFT code (20 atoms): 140 s on 8 vCPUs (AMD EPYC)."]}